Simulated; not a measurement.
{"formula": "Pb5Zr4TiO15", "space_group": "Cm", "property": "electronic permittivity and Born charges", "method": {"name": "HSE06 perturbation theory, with the ions held, on the structure from r²SCAN", "program": "dft", "known_error": "In our tests of HSE06 on 19 crystals without moments, the electronic permittivity was typically 2% from the measured one, and at worst 35% too low."}, "notes": ["The indices and the reflectance, at normal incidence, hold well below the gap and above the vibrations, and the polarisability is by Clausius and Mossotti's relation. A single permittivity is a mean over directions, and the single index and the reflectance follow from the mean electronic permittivity. The principal indices are listed lowest first, and the birefringence is their spread.", "Tensors have x along a and y in the plane of a and b, and a Born tensor is that of the atom at its site's listed position, with a row for each direction of the field. An element's sites are numbered in the structure's order.", "The structure's stability wasn't tested in HSE06.", "The values leave out spin–orbit coupling.", "The remaining notes are on the crystal's structure and ground state.", "In a wide-gap oxide of Ti, V, Nb, Ta, Mo or W, the gap in r²SCAN is typically 0 to 15% below the measured edge of absorption, by our tests.", "With spin–orbit coupling a gap in r²SCAN is usually too narrow, so it needn't be nearer the real one than the gap without."], "caution": "Some of these results are doubtful; see the notes after them.", "structure": {"cell": {"a": 5.959, "b": 5.865, "c": 20.567, "beta": 90.74}, "sites": [["Pb", "2a", 0, 0, 0], ["Pb", "2a", 0.0004, 0, 0.204], ["Pb", "2a", -0.0019, 0, 0.7963], ["Pb", "2a", -0.0017, 0, 0.408], ["Pb", "2a", 0.9945, 0, 0.5936], ["Zr", "2a", 0.4425, 0, 0.704], ["Zr", "2a", 0.4457, 0, 0.315], ["Zr", "2a", 0.4443, 0, 0.9077], ["Zr", "2a", 0.4455, 0, 0.1115], ["Ti", "2a", 0.468, 0, 0.5099], ["O", "2a", 0.3956, 0, 0.6049], ["O", "2a", 0.4003, 0, 0.0126], ["O", "2a", 0.4, 0, 0.421], ["O", "2a", 0.3993, 0, 0.8088], ["O", "2a", 0.402, 0, 0.2165], ["O", "4b", 0.1554, 0.2525, 0.5147], ["O", "4b", 0.1613, 0.2368, 0.7122], ["O", "4b", 0.1637, 0.2364, 0.1196], ["O", "4b", 0.1655, 0.2375, 0.3231], ["O", "4b", 0.1624, 0.2363, 0.9157]], "relaxed_in": "r²SCAN", "starting_structure": "a calculated one from the Materials Project"}, "values": {"electronic_permittivity": 5.2, "refractive_index": 2.28, "principal_refractive_indices": [2.235, 2.298, 2.307], "birefringence": 0.071, "reflectance_below_the_gap": 0.152, "electronic_polarisability_Å3_per_formula_unit": 50.0, "electronic_permittivity_tensor": [[5.05, 0, 0.11], [0, 5.32, 0], [0.11, 0, 5.23]], "born_charges_e": [{"site": "Pb1", "mean": 3.33, "tensor": [[3.26, 0, 0.01], [0, 3.26, 0], [-0.03, 0, 3.47]]}, {"site": "Pb2", "mean": 3.34, "tensor": [[3.27, 0, -0.01], [0, 3.27, 0], [-0.03, 0, 3.47]]}, {"site": "Pb3", "mean": 3.33, "tensor": [[3.27, 0, 0.02], [0, 3.28, 0], [-0.03, 0, 3.45]]}, {"site": "Pb4", "mean": 3.37, "tensor": [[3.31, 0, -0.16], [0, 3.41, 0], [0.05, 0, 3.39]]}, {"site": "Pb5", "mean": 3.38, "tensor": [[3.36, 0, 0.18], [0, 3.57, 0], [0.05, 0, 3.2]]}, {"site": "Zr1", "mean": 5.73, "tensor": [[5.55, 0, 0.18], [0, 5.91, 0], [0.24, 0, 5.75]]}, {"site": "Zr2", "mean": 5.74, "tensor": [[5.58, 0, 0.36], [0, 5.91, 0], [0.22, 0, 5.73]]}, {"site": "Zr3", "mean": 5.7, "tensor": [[5.52, 0, 0.25], [0, 5.86, 0], [0.23, 0, 5.71]]}, {"site": "Zr4", "mean": 5.7, "tensor": [[5.52, 0, 0.26], [0, 5.86, 0], [0.23, 0, 5.72]]}, {"site": "Ti", "mean": 5.18, "tensor": [[4.25, 0, 0.33], [0, 6.04, 0], [0.53, 0, 5.27]]}, {"site": "O1", "mean": -2.99, "tensor": [[-2.55, 0, -0.01], [0, -1.93, 0], [-0.1, 0, -4.48]]}, {"site": "O2", "mean": -3.01, "tensor": [[-2.56, 0, -0.27], [0, -2.02, 0], [-0.29, 0, -4.46]]}, {"site": "O3", "mean": -2.94, "tensor": [[-2.5, 0, -0.61], [0, -1.83, 0], [-0.57, 0, -4.48]]}, {"site": "O4", "mean": -3.02, "tensor": [[-2.56, 0, -0.26], [0, -2.02, 0], [-0.29, 0, -4.47]]}, {"site": "O5", "mean": -3.01, "tensor": [[-2.55, 0, -0.29], [0, -2.02, 0], [-0.28, 0, -4.47]]}, {"site": "O6", "mean": -2.87, "tensor": [[-2.57, 0.86, -0.01], [1.13, -4.05, 0.39], [-0.12, 0.43, -1.98]]}, {"site": "O7", "mean": -3.01, "tensor": [[-3.13, 1.11, 0], [1.08, -3.57, 0.34], [0.05, 0.33, -2.35]]}, {"site": "O8", "mean": -3.01, "tensor": [[-3.12, 1.13, 0.01], [1.1, -3.55, 0.34], [0.04, 0.32, -2.36]]}, {"site": "O9", "mean": -3.02, "tensor": [[-3.16, 1.12, 0.01], [1.1, -3.56, 0.32], [0.02, 0.3, -2.35]]}, {"site": "O10", "mean": -3.01, "tensor": [[-3.11, 1.13, 0.01], [1.1, -3.55, 0.34], [0.05, 0.33, -2.36]]}]}, "ground_state": {"method": "r²SCAN", "program": "dft", "energy_above_hull_meV_per_atom": 34, "magnetic_order": "none"}, "notes_on_the_results": {"notes": ["Those differ slightly, which adds to the error of any difference between the runs, and can by itself fail a check.", "The field's k-mesh was a little too coarse. So HSE06's response is corrected by two thirds of the change that r²SCAN shows from that mesh to a converged one, since HSE06's electronic permittivity changed by about that share in our tests. Uncorrected, the mean electronic permittivity is 5.16."]}, "run_times": {"this_property": ["HSE06 single point (25 atoms, 15 k-points): 25 s on 16 vCPUs (AMD EPYC).", "HSE06 DFPT permittivity and Born charges with their ground state (25 atoms, 15 k-points): 21 min on 16 vCPUs (AMD EPYC).", "r²SCAN DFPT permittivity and Born charges with their ground state (25 atoms, 15 k-points): 89 s on 16 vCPUs (AMD EPYC).", "r²SCAN DFPT permittivity and Born charges with their ground state (25 atoms, 32 k-points, further k-points of its own for the field's response): 36 s on 16 vCPUs (AMD EPYC).", "Together these used 6.2 vCPU-hours."]}}